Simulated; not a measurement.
{"formula": "MgMnTe4", "space_group": "P2_1/c", "property": "effective masses", "method": {"name": "r²SCAN+rVV10 without spin–orbit coupling or phonons, as the bare bands' conductivity masses, averaged over each edge's carriers at 300 K", "program": "The DFT code and BoltzTraP2 26.3.1", "known_error": "We have no test on magnets, whose masses depend strongly on the functional."}, "notes": ["A carrier's mass is the harmonic mean over directions.", "The distance to the next band is the least at one k-point, among the states within 0.1 eV of the edge.", "Spin–orbit coupling on its heavy atoms can change the masses markedly.", "The moments are held in their order, which a real crystal may have lost at 300 K. Another order, even of nearly the same energy, can halve or double a heavy mass.", "Coordinates of k are in the reciprocal axes of the conventional cell.", "The remaining notes are on the crystal's structure and ground state.", "Without a U, the gap in r²SCAN+rVV10 of a compound with moments on an open d shell can be several times too narrow.", "r²SCAN+rVV10 can choose the wrong magnetic order, or give one to a crystal that really has none."], "caution": "Some of these results are doubtful; see the notes after them.", "structure": {"cell": {"a": 6.989, "b": 6.975, "c": 6.969, "beta": 89.81}, "sites": [["Mg", "2a", 0, 0, 0], ["Mn", "2d", 0.5, 0, 0.5], ["Te", "4e", 0.1191, 0.1113, 0.3875], ["Te", "4e", 0.391, 0.6179, 0.3831]], "relaxed_in": "r²SCAN+rVV10", "starting_structure": "a calculated one from the Materials Project"}, "values": {"electron_mass_mₑ": 0.99, "electron_masses_by_direction_mₑ": {"at 14° from [10−1]": 0.83, "along b": 0.94, "at 14° from [101]": 1.3}, "electron_density_of_states_mass_mₑ": 1.1, "effective_density_of_conduction_states_at_300_K_per_cm3": 3.1e+19, "conduction_bottom_at": "zone-boundary point k = (0.5, 0.5, 0.5)", "distance_to_the_next_conduction_band_of_its_spin_eV": 0.06, "hole_mass_mₑ": 0.41, "hole_masses_by_direction_mₑ": {"along b": 0.27, "along a": 0.39, "along c": 0.92}, "hole_density_of_states_mass_mₑ": 0.62, "effective_density_of_valence_states_at_300_K_per_cm3": 1.2e+19, "valence_top_at": "zone-boundary point k = (0, 0, 0.5)", "distance_to_the_next_valence_band_of_its_spin_eV": 0.65}, "ground_state": {"method": "r²SCAN+rVV10", "program": "dft", "energy_above_hull_meV_per_atom": 6, "magnetic_order": "antiferromagnetic"}, "notes_on_the_results": {"notes": ["HSE06 puts the conduction bottom at Γ, so the electrons' masses may differ from these.", "The gap of these bands, 0.50 eV, is well under HSE06's, 1.11, so a light band's mass is probably too light.", "The real crystal may be a metal, without these band edges."]}, "run_times": {"this_property": ["r²SCAN+rVV10 single point with band energies, 5 runs (12 atoms, 108 k-points, spin-polarised): from 34 s (bands at 76 k-points) to 59 s (bands at 320 k-points) on 16 vCPUs (AMD EPYC), summing to 3.8 min.", "BoltzTraP2, band interpolation and Boltzmann transport (12 atoms, 10 bands, 589 irreducible k-points): 6 s on 4 vCPUs (AMD EPYC).", "Together these used 60 vCPU-minutes."]}}